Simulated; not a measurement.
{"title": "Ligand exchange on a hydrogen-ended face, on Si(100)-(2×1), with one H on each dimer atom: ZrBr₄ binds at Si–H and loses Br as HBr", "sort": "ligand exchange on a hydrogen-ended face", "process": "Steps of this sort occur in a precursor's half-cycle of atomic layer deposition. These molecules and this surface are one of many combinations that were calculated for comparison, and need not be a working process.", "equation": "Si–H* + ZrBr₄ → Si–ZrBr₃* + HBr", "notation": "A star marks what is bound to the surface.", "surface": "Si(100)-(2×1), with one H on each dimer atom", "molecules": ["ZrBr₄, zirconium tetrabromide", "HBr, hydrogen bromide"], "series": [{"series": "on several surfaces: ZrBr₄ binds at X–H and loses Br as HBr", "what_changes": "the surface", "here": "Si(100)-(2×1), with one H on each dimer atom"}, {"series": "on Si(100)-(2×1), with one H on each dimer atom: MBr₄ binds at Si–H and loses Br as HBr", "what_changes": "the central atom M", "here": "Zr"}, {"series": "on Si(100)-(2×1), with one H on each dimer atom: ZrL₄ binds at Si–H and loses L as HL", "what_changes": "the ligand L", "here": "Br"}], "method": {"slab": "The slab was cut from the bulk crystal, with 7 atomic layers and an H-capped back. The lowest 2 layers and their H are held. The cell has r²SCAN+rVV10's own lattice constants. This is the flat monohydride, whereas a wafer that was last cleaned in HF is rougher and richer in H. For this record DFT relaxed all but the 32 held atoms of the slab's 80 (Si₅₆H₂₄), in a periodic cell of 10.87 by 10.87 Å at 90° (1.18 nm²) that is 27.5 Å high. Any DFT that went into making the slab beforehand, as for its lattice constants, was done in our DFT code, another plane-wave PAW code.", "dft": "Plane-wave PAW DFT in VASP 6.6.1, with a cutoff of 500 eV, a 2×2 mesh of k-points shifted from Γ by 0.5 and 0.5 of a step, Gaussian smearing of 0.01 eV and a dipole correction. Each gas is one molecule in a box, at the same cutoff. The PAW datasets are VASP's Br_GW, H_GW, Si and Zr_sv_GW, whose projectors are applied in real space on slabs. Structures were converged on r²SCAN+rVV10's own forces, to 0.03 eV/Å unless a doubt says otherwise, by our optimiser, in which a learned potential only chooses the next point. Each energy is then a single point from a fresh start, with its total moment held at a whole number. Where a closed shell on a slab had orbitals that polarise easily, or a narrow gap, a start with opposed moments was tried too, and a triplet if that won, if the gap was narrow or, in r²SCAN+rVV10, if one atom had filled and empty levels close together. A molecule with a small gap was tried at other total moments. Other methods began from r²SCAN+rVV10's moments, and on a slab kept an open shell's total. The lowest state is given, and that search can miss a lower one. The values in HSE06-D3(BJ), rev-vdW-DF2 and RPBE are such single points on r²SCAN+rVV10's structures, and not those methods' own minima or saddles. RPBE has no dispersion term, so can put a state that dispersion binds, as it does a large adsorbed molecule, far too high. Short launches in RPBE start each run, seed its spins, and print the charges of r²SCAN+rVV10's orbitals, which they then hold still. Their energies and forces, of which VASP can warn, aren't used.", "search": "Paths were searched with the potential PET-MAD (PET-MAD-S 1.6, learned from r²SCAN without spin), with D3(BJ) added. From 2 choices of reacting atoms it relaxed 194 poses with the bonds half made, tried to climb from 6 of them to saddles, and drove the bonds from 20 other starts, and found 26 paths, repeats included. A second learned potential made 120 further searches for saddles and relaxed 200 poses of the adsorbed gas. 5 of the lowest paths were then tried in DFT. The record gives one that runs downhill from the gas if there is one, and otherwise the lowest, preferring those without side reactions. Each saddle has a negative curvature in DFT, and was followed down on both sides. A lower path, or another reaction altogether, may exist. Any barrier between the gas and the path's start wasn't searched for in DFT.", "clusters": "A value “on a cluster” is the slab's in HSE06-D3(BJ), plus the named method's less HSE06-D3(BJ)'s on H10Br4Si4Zr, which is cut from each structure around the reacting atoms, with H on its 8 cut bonds. A gas is its own cluster. Those runs are PySCF's, all-electron and scalar-relativistic (X2C), with density fitting and no counterpoise correction. The functionals are in x2c-TZVPPall with added diffuse functions, and the VV10 and rVV10 terms are evaluated on densities that were converged without them. Whatever the cluster leaves out, such as most of a molecule's binding by dispersion, stays the hybrid's. As a test of the cut, the change from r²SCAN+rVV10 to HSE06-D3(BJ) in the barrier differs by 0.04 eV between cluster and slab, or 2% of that value. In six other cases, ωB97M-V's values on a cluster lay a mean 0.07 eV (6%) from its values on the whole slab in our DFT code, mostly binding more, and 0.19 eV (25%) for one adsorption.", "zero_point_terms": "They are harmonic, from the vibrations of 11 atoms at and around the reacting bonds, with all the others held. Each is for r²SCAN+rVV10's own states, and needn't suit a method whose value is between others. DFT's are from central differences of 0.03 Å, which soften the turning of an X–H, so that a free H₂'s or HF's reads up to about 200i cm⁻¹. "}, "known_errors": ["This sort of step hasn't been checked against measurements. Where 17 of our saddles' energies from the gas were set against experiments, mostly for small molecules on silicon and metals, r²SCAN+rVV10 was off by 0.38 eV on average (70% of their mean size), and too low in 16. On the same structures the error was 0.30 eV (55%) in rev-vdW-DF2, 0.28 eV (51%) in RPBE. These checks, and any counts of repeated searches, are from calculations in our DFT code, another code. On our DFT code's structures for 81 cases, VASP's barriers and energies differed from that code's by a mean 0.016 eV in r²SCAN+rVV10 (1.4% of their mean size), by 0.009 eV or less in HSE06-D3(BJ) and RPBE (under 1%), and by 0.031 eV in rev-vdW-DF2 (3%). In the 38 quickest of 64 cases that were repeated whole, r²SCAN+rVV10's values differed by a median 0.013 eV (1%). But three of those searches ended with another path or site, and had values up to fourfold, or 1.5 eV, apart.", "In 97 random steps of this kind, searched with one potential, a second search with twice the tries found a path more than 0.1 eV lower, or one with no barrier, in 16, where barriers averaged 0.9 eV. Three slower ones hadn't ended, and neither search can find a mechanism that wasn't among its routes.", "In our DFT code, a finer k-mesh moved barriers and reaction energies by under 0.01 eV on average (under 1%), and by 0.17 eV at most.", "Energies are electronic ones, extrapolated to no smearing, with no zero-point, thermal or entropy terms and no spin–orbit coupling. They hold for this slab and coverage, and the slab's size wasn't varied for this case."], "reacting_bonds": {"site_and_mechanism": "at a SiH bonded to three Si, with that group's own hydrogen", "bonds_to_form": ["H79–Br83", "Zr81–Si55"], "bonds_to_break": ["Si55–H79"], "bonds_free_to_break_or_stay": ["Zr81–Br83"]}, "outcome": "One saddle was found on the path. The path's largest rise is from the path's start to the products apart.", "values": [{"quantity": "barrier", "definition": "The energy of the saddle less that of the path's start.", "eV": {"r²SCAN+rVV10": 1.68, "HSE06-D3(BJ)": 1.58, "rev-vdW-DF2": 1.6, "RPBE": 1.8, "ωB97M-V on a cluster": 1.77}, "agreement": "The slab's 3 methods with dispersion span 0.10 eV, or 6% of r²SCAN+rVV10's value.", "zero_point_term_to_add_eV": {"r²SCAN+rVV10": -0.07}}, {"quantity": "saddle's energy from the gas", "definition": "The energy of the saddle less that of the reactants apart. It's negative where the saddle lies below the gas's level.", "eV": {"r²SCAN+rVV10": 1.2, "HSE06-D3(BJ)": 0.79, "rev-vdW-DF2": 1.09, "RPBE": 2.32, "ωB97M-V on a cluster": 1.05}, "agreement": "The slab's 3 methods with dispersion agree on the sign, and span 0.41 eV, or 34% of r²SCAN+rVV10's value. RPBE, without dispersion, has the same sign as r²SCAN+rVV10.", "zero_point_term_to_add_eV": {"r²SCAN+rVV10": -0.07}}, {"quantity": "reverse barrier", "definition": "The energy of the saddle less that of the path's end.", "eV": {"r²SCAN+rVV10": 0.23, "HSE06-D3(BJ)": 0.23, "rev-vdW-DF2": 0.21, "RPBE": 0.19, "ωB97M-V on a cluster": 0.34}, "agreement": "The slab's 3 methods with dispersion span 0.02 eV, or 9% of r²SCAN+rVV10's value.", "zero_point_term_to_add_eV": {"r²SCAN+rVV10": -0.06}}, {"quantity": "largest rise", "definition": "Each method's own largest rise from one state to a later one, between the reactants and the products, among the states that it calculated. In r²SCAN+rVV10 it's from the path's start to the products apart.", "eV": {"r²SCAN+rVV10": 1.85, "HSE06-D3(BJ)": 1.81, "rev-vdW-DF2": 1.78, "RPBE": 2.32, "ωB97M-V on a cluster": 1.89}, "agreement": "The slab's 3 methods with dispersion span 0.07 eV, or 4% of r²SCAN+rVV10's value.", "zero_point_term_to_add_eV": {"r²SCAN+rVV10": -0.06}}, {"quantity": "adsorption energy", "definition": "The energy of the path's start less that of the reactants apart. It's negative where the gas binds, before it reacts. Only places near the reacting sites were searched.", "eV": {"r²SCAN+rVV10": -0.48, "HSE06-D3(BJ)": -0.8, "rev-vdW-DF2": -0.51, "RPBE": 0.52, "ωB97M-V on a cluster": -0.73}, "agreement": "The slab's 3 methods with dispersion agree on the sign, and span 0.32 eV, or 67% of r²SCAN+rVV10's value. RPBE, without dispersion, has the opposite sign to r²SCAN+rVV10.", "zero_point_term_to_add_eV": {"r²SCAN+rVV10": 0.0}}, {"quantity": "reaction energy", "definition": "The energy of the products apart less that of the reactants apart. It's negative where the step releases energy. The surface after was relaxed from this path's end, and may not be in its lowest form.", "eV": {"r²SCAN+rVV10": 1.37, "HSE06-D3(BJ)": 1.01, "rev-vdW-DF2": 1.26, "RPBE": 1.84, "ωB97M-V on a cluster": 1.16}, "agreement": "The slab's 3 methods with dispersion agree on the sign, and span 0.36 eV, or 26% of r²SCAN+rVV10's value. RPBE, without dispersion, has the same sign as r²SCAN+rVV10.", "zero_point_term_to_add_eV": {"r²SCAN+rVV10": -0.06}}, {"quantity": "reaction energy before anything leaves", "definition": "The energy of the path's end less that of the reactants apart.", "eV": {"r²SCAN+rVV10": 0.97, "HSE06-D3(BJ)": 0.56, "rev-vdW-DF2": 0.87, "RPBE": 2.13, "ωB97M-V on a cluster": 0.71}, "agreement": "The slab's 3 methods with dispersion agree on the sign, and span 0.41 eV, or 42% of r²SCAN+rVV10's value. RPBE, without dispersion, has the same sign as r²SCAN+rVV10.", "zero_point_term_to_add_eV": {"r²SCAN+rVV10": -0.01}}, {"quantity": "desorption energy of what leaves", "definition": "The energy of the products apart less that of the path's end. It includes the surface's relaxation afterwards, and no barrier to it was searched for.", "eV": {"r²SCAN+rVV10": 0.4, "HSE06-D3(BJ)": 0.45, "rev-vdW-DF2": 0.39, "RPBE": -0.29, "ωB97M-V on a cluster": 0.45}, "agreement": "The slab's 3 methods with dispersion agree on the sign, and span 0.06 eV, or 15% of r²SCAN+rVV10's value. RPBE, without dispersion, has the opposite sign to r²SCAN+rVV10.", "zero_point_term_to_add_eV": {"r²SCAN+rVV10": -0.05}}], "rate_constants": {"about": "log₁₀ of rates in s⁻¹ over one saddle at one site, by harmonic transition-state theory. Each takes its method's energies, and r²SCAN+rVV10's quantum vibrations of the atoms that the zero-point terms cover, with those under 50 cm⁻¹ raised to that. The spread is that of the methods with dispersion. It isn't the whole error, since tunnelling, other paths, anharmonic motion and the other atoms' entropy are left out. None is given where a barrier is too low for the theory, or from a molecule that the method binds by under 3kT. They haven't been checked against measurements, and aren't rates of growth or etching.", "tables": [{"of": "From the gas over the saddle. It's for a free site and an ideal gas at 1 Torr, and holds while adsorbed molecules mostly desorb again. None is given where they would mostly fill the site. The products lie above this saddle, so the whole step can be far slower.", "rates": [{"celsius": 100, "log10_per_second": {"r²SCAN+rVV10": -15.3, "HSE06-D3(BJ)": -9.7, "rev-vdW-DF2": -13.7, "RPBE": -30.4, "ωB97M-V on a cluster": -13.2}, "spread_in_decades": 5.6}, {"celsius": 200, "log10_per_second": {"r²SCAN+rVV10": -11.8, "HSE06-D3(BJ)": -7.4, "rev-vdW-DF2": -10.6, "RPBE": -23.7, "ωB97M-V on a cluster": -10.1}, "spread_in_decades": 4.4}, {"celsius": 300, "log10_per_second": {"r²SCAN+rVV10": -9.5, "HSE06-D3(BJ)": -5.8, "rev-vdW-DF2": -8.4, "RPBE": -19.3, "ωB97M-V on a cluster": -8.1}, "spread_in_decades": 3.7}, {"celsius": 400, "log10_per_second": {"r²SCAN+rVV10": -7.8, "HSE06-D3(BJ)": -4.7, "rev-vdW-DF2": -6.9, "RPBE": -16.1, "ωB97M-V on a cluster": -6.6}, "spread_in_decades": 3.1}]}, {"of": "From the path's start over the saddle. The molecule can desorb instead, so this doesn't rank gases by how readily they react. The products lie above this saddle, so the whole step can be far slower.", "rates": [{"celsius": 100, "log10_per_second": {"r²SCAN+rVV10": -8.8, "HSE06-D3(BJ)": -7.4, "rev-vdW-DF2": -7.6, "RPBE": null, "ωB97M-V on a cluster": -10.0}, "spread_in_decades": 2.6}, {"celsius": 200, "log10_per_second": {"r²SCAN+rVV10": -4.1, "HSE06-D3(BJ)": -3.0, "rev-vdW-DF2": -3.2, "RPBE": null, "ωB97M-V on a cluster": -5.0}, "spread_in_decades": 2.0}, {"celsius": 300, "log10_per_second": {"r²SCAN+rVV10": -1.0, "HSE06-D3(BJ)": -0.1, "rev-vdW-DF2": -0.3, "RPBE": null, "ωB97M-V on a cluster": -1.8}, "spread_in_decades": 1.7}, {"celsius": 400, "log10_per_second": {"r²SCAN+rVV10": 1.1, "HSE06-D3(BJ)": 1.9, "rev-vdW-DF2": 1.8, "RPBE": null, "ωB97M-V on a cluster": 0.5}, "spread_in_decades": 1.4}]}, {"of": "Backwards from the path's end over the saddle. The molecule can desorb instead, so this doesn't rank gases by how readily they react.", "rates": [{"celsius": 100, "log10_per_second": {"r²SCAN+rVV10": 10.6, "HSE06-D3(BJ)": 10.6, "rev-vdW-DF2": 10.8, "RPBE": null, "ωB97M-V on a cluster": 9.2}, "spread_in_decades": 1.6}, {"celsius": 200, "log10_per_second": {"r²SCAN+rVV10": 11.2, "HSE06-D3(BJ)": 11.2, "rev-vdW-DF2": 11.4, "RPBE": null, "ωB97M-V on a cluster": 10.1}, "spread_in_decades": 1.3}, {"celsius": 300, "log10_per_second": {"r²SCAN+rVV10": 11.6, "HSE06-D3(BJ)": 11.6, "rev-vdW-DF2": 11.7, "RPBE": null, "ωB97M-V on a cluster": 10.6}, "spread_in_decades": 1.1}, {"celsius": 400, "log10_per_second": {"r²SCAN+rVV10": 11.8, "HSE06-D3(BJ)": 11.9, "rev-vdW-DF2": 12.0, "RPBE": null, "ωB97M-V on a cluster": 11.1}, "spread_in_decades": 0.9}]}]}, "notes": ["A separate search over sites and conformers found no product of this equation alone that lies more than 0.05 eV below this path's.", "HSE06-D3(BJ)'s exact exchange is on VASP's coarser grid (PRECFOCK = Fast). "], "states": {"about": "All of these are r²SCAN+rVV10's, unless a key names another method. An atom's number is its place in the cell, and a bonded neighbour is any atom within about 1.3 times the sum of the covalent radii, which at a saddle can be a mere contact. Energies count from the surface before the step, with any arriving gas far away. An imaginary wavenumber is from DFT's curvature along a direction that the optimiser's model gave, so its size is roughly a lower limit. Stiff vibrations are the harmonic ones above 1300 cm⁻¹, of the atoms around the reacting bonds alone. A slab's gap and edges are those of the whole thin slab at its k-points, surface states and underside included, so they aren't the material's own. Those points omit Γ, so they can overstate even the slab's gap, and serve only to compare states. Where a molecule has no bound empty level, its LUMO is a state of its box. The dipole is the whole cell's, and is positive where its positive end is on top. Bader's charges are left out where their basins were doubtful, and on a slab with covalent bonds between like atoms, where their signs can mislead. Hirshfeld's are on another scale, and are usually several times smaller. ", "in_order": [{"state": "the surface before the step", "is": "a minimum", "lengths_Å": {"Si55–H79": 1.49}, "stiff_vibrations_per_cm": [2153, 2159], "bonded_neighbours_Å": {"Si55": "H79 1.49, Si47 2.35, Si42 2.36, Si54 2.41", "H79": "Si55 1.49"}, "hirshfeld_charges_e": {"Si55": 0.07, "H79": -0.07}, "gap_eV": {"r²SCAN+rVV10": 1.69, "HSE06-D3(BJ)": 2.12}, "band_edges_from_the_vacuum_eV": {"r²SCAN+rVV10": {"highest_filled": -5.25, "lowest_empty": -3.56}, "HSE06-D3(BJ)": {"highest_filled": -5.5, "lowest_empty": -3.38}}, "dipole_e_Å": 0.04}, {"state": "the arriving gas", "is": "a molecule of ZrBr₄", "lengths_Å": {"Zr81–Br83": 2.47}, "bonded_neighbours_Å": {"Zr81": "Br84 2.47, Br83 2.47, Br85 2.47, Br82 2.47", "Br83": "Zr81 2.47"}, "hirshfeld_charges_e": {"Br83": -0.2}, "homo_lumo_gap_eV": {"r²SCAN+rVV10": 4.49, "HSE06-D3(BJ)": 5.25}}, {"state": "the path's start", "is": "a minimum", "energy_eV": -0.48, "lengths_Å": {"H79–Br83": 3.05, "Zr81–Si55": 3.88, "Si55–H79": 1.51, "Zr81–Br83": 2.49}, "stiff_vibrations_per_cm": [2049, 2170], "bonded_neighbours_Å": {"Si55": "H79 1.51, Si42 2.35, Si47 2.35, Si54 2.41", "H79": "Si55 1.51", "Zr81": "Br84 2.47, Br82 2.48, Br83 2.49, Br85 2.49", "Br83": "Zr81 2.49"}, "hirshfeld_charges_e": {"Si55": 0.07, "H79": -0.13, "Br83": -0.15}, "gap_eV": {"r²SCAN+rVV10": 1.67, "HSE06-D3(BJ)": 2.11}, "dipole_e_Å": -0.19}, {"state": "the saddle", "is": "a saddle", "energy_eV": 1.2, "lengths_Å": {"H79–Br83": 1.49, "Zr81–Si55": 2.78, "Si55–H79": 2.37, "Zr81–Br83": 2.95}, "angles_deg": {"Si55–H79–Br83": 141, "Zr81–Br83–H79": 72, "H79–Si55–Zr81": 67, "Br83–Zr81–Si55": 79}, "imaginary_wavenumber_per_cm": 363, "stiff_vibrations_per_cm": [1821, 2169], "bonded_neighbours_Å": {"Si55": "Si42 2.38, Si47 2.40, Si54 2.42, Zr81 2.78", "H79": "Br83 1.49", "Zr81": "Br85 2.48, Br84 2.49, Br82 2.50, Br83 2.95, Si55 2.78", "Br83": "H79 1.49, Zr81 2.95"}, "hirshfeld_charges_e": {"Si55": -0.13, "H79": 0.03, "Br83": 0.06}, "gap_eV": {"r²SCAN+rVV10": 1.66, "HSE06-D3(BJ)": 2.1}, "dipole_e_Å": -0.17}, {"state": "the path's end", "is": "a minimum", "energy_eV": 0.97, "lengths_Å": {"H79–Br83": 1.48, "Zr81–Si55": 2.72, "Si55–H79": 3.74, "Zr81–Br83": 2.95}, "stiff_vibrations_per_cm": [1967, 2167], "bonded_neighbours_Å": {"Si55": "Si47 2.37, Si42 2.38, Si54 2.42, Zr81 2.72", "H79": "Br83 1.48", "Zr81": "Br85 2.49, Br84 2.50, Br82 2.51, Br83 2.95, Si55 2.72", "Br83": "H79 1.48, Zr81 2.95"}, "hirshfeld_charges_e": {"Si55": -0.14, "H79": 0.06, "Br83": 0.05}, "gap_eV": {"r²SCAN+rVV10": 1.67, "HSE06-D3(BJ)": 2.1}, "dipole_e_Å": -0.15}, {"state": "the surface after the step", "is": "a minimum", "lengths_Å": {"Zr81–Si55": 2.67}, "stiff_vibrations_per_cm": [2119], "bonded_neighbours_Å": {"Si55": "Si47 2.36, Si42 2.37, Si54 2.43, Zr81 2.67", "Zr81": "Br82 2.47, Br85 2.48, Br84 2.48, Si55 2.67"}, "hirshfeld_charges_e": {"Si55": -0.14}, "gap_eV": {"r²SCAN+rVV10": 1.61, "HSE06-D3(BJ)": 2.1}, "band_edges_from_the_vacuum_eV": {"r²SCAN+rVV10": {"highest_filled": -5.43, "lowest_empty": -3.82}, "HSE06-D3(BJ)": {"highest_filled": -5.68, "lowest_empty": -3.58}}, "dipole_e_Å": -0.07}, {"state": "the leaving gas", "is": "a molecule of HBr", "lengths_Å": {"H79–Br83": 1.42}, "stiff_vibrations_per_cm": [2649], "bonded_neighbours_Å": {"H79": "Br83 1.42", "Br83": "H79 1.42"}, "hirshfeld_charges_e": {"H79": 0.09, "Br83": -0.09}, "homo_lumo_gap_eV": {"r²SCAN+rVV10": 6.77, "HSE06-D3(BJ)": 7.31}}]}, "structures": {"about": "Positions in Å of the reacting groups and the atoms that hold them, with the vacuum along +z. The slab is periodic in its plane, so two bonded atoms may be printed a cell apart. The minima and saddles are r²SCAN+rVV10's.", "the path's start": "Si42 6.85 9.43 13.73; Si47 9.59 12.17 13.73; Si54 10.38 8.65 14.94; Si55 8.68 10.35 14.89; H79 8.29 10.72 16.30; Zr81 7.46 11.41 18.42; Br82 5.35 10.74 17.30; Br83 8.34 13.54 17.48; Br84 6.69 12.09 20.67; Br85 9.06 9.57 18.91", "the saddle": "Si42 6.89 9.44 13.74; Si47 9.60 12.14 13.73; Si54 10.40 8.66 14.93; Si55 8.67 10.35 15.04; H79 8.61 12.60 15.81; Zr81 8.09 10.56 17.74; Br82 5.71 11.03 18.34; Br83 8.12 13.41 16.96; Br84 10.05 11.20 19.14; Br85 8.14 8.10 18.05", "the path's end": "Si42 6.89 9.44 13.74; Si47 9.58 12.13 13.73; Si54 10.38 8.66 14.93; Si55 8.66 10.36 15.02; H79 9.64 13.56 16.67; Zr81 8.24 10.62 17.69; Br82 5.89 11.25 18.31; Br83 8.22 13.50 17.07; Br84 10.44 11.19 18.74; Br85 8.14 8.18 18.14"}, "run_times": ["search for the step's paths with the learned potential PET-MAD and D3(BJ) (85 atoms): 1,295 s on 16 vCPUs (AMD EPYC).", "first guesses at the step's saddles with the learned potential PET-MAD and D3(BJ) (85 atoms): 227 s on 16 vCPUs (AMD EPYC).", "searches for saddles and their ends with a learned potential, and not DFT, 3 runs (85 atoms): 5 to 69 s each on one shared H100.", "relaxations with a learned potential, and not DFT, 2 runs (83 to 85 atoms): 10 to 17 s each on one shared H100.", "checks of the proposed structures with the learned potential PET-MAD and D3(BJ), 2 runs (85 atoms): 25 to 47 s each on 8 vCPUs (Intel Xeon).", "search for the lowest product with the learned potential PET-MAD and D3(BJ) (85 atoms): 170 s on 16 vCPUs (AMD EPYC).", "single points of a molecule or a capped cluster in HSE06-D3(BJ), ωB97M-V, r²SCAN+rVV10, in a triple-zeta basis, in PySCF, 3 runs (2 to 14 atoms): 9 to 79 s each on 8 vCPUs (AMD EPYC, Intel Xeon).", "single points of a molecule or a capped cluster in HSE06-D3(BJ), ωB97M-V, r²SCAN+rVV10, in a triple-zeta basis, in PySCF, 4 runs (17 to 19 atoms): 194 to 236 s each on 16 vCPUs (AMD EPYC, Intel Xeon)."]}